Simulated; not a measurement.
{"formula": "Sr2ScF7", "space_group": "P2_1/c", "property": "Bader charges", "method": {"name": "r²SCAN, with Bader's analysis of the density", "program": "our DFT code", "known_error": "In our tests on over 100 crystals, our DFT code's and VASP's mean charges of an element differed by 0.01 e in the median, and by about 0.3 e at most, in perchlorates, where our DFT code's match a calculation with all the electrons."}, "notes": ["A Bader charge is not an oxidation state: in a salt it's usually smaller, and in an alloy it also counts how the atoms share the space.", "Our own script averages the atoms' charges, and gives any maximum of the density on a bond between two like atoms of a non-metal or metalloid to those atoms.", "The remaining notes are on the crystal's structure and ground state.", "The gap of a halide in r²SCAN is typically 25 to 35% too narrow, by our tests."], "structure": {"cell": {"a": 5.426, "b": 12.186, "c": 8.233, "beta": 90.52}, "sites": [["Sr", "4e", 0.2369, 0.0618, 0.3238], ["Sr", "4e", 0.2366, 0.7204, 0.4469], ["Sc", "4e", 0.2791, 0.1257, 0.7854], ["F", "4e", 0.0156, 0.2457, 0.3048], ["F", "4e", 0.0166, 0.1048, 0.5918], ["F", "4e", 0.2029, 0.5381, 0.2893], ["F", "4e", 0.2067, 0.138, 0.0275], ["F", "4e", 0.3808, 0.574, 0.6279], ["F", "4e", 0.4905, 0.2309, 0.2963], ["F", "4e", 0.4908, 0.1051, 0.5762]], "relaxed_in": "r²SCAN", "starting_structure": "a calculated one from the Materials Project"}, "values": {"mean_charges_e": {"Sr": 1.74, "Sc": 2.24, "F": -0.82}, "mean_basin_volumes_Å3": {"Sr": 15.8, "Sc": 8.1, "F": 13.8}}, "ground_state": {"method": "r²SCAN", "program": "our DFT code", "energy_above_hull_meV_per_atom": 0, "magnetic_order": "none"}, "run_times": {"this_property": ["Our DFT code, r²SCAN single point with Bader charges (40 atoms, 84 k-points): 43 s on 16 vCPUs (Intel Xeon)."]}}